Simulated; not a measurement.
{"formula": "LaY3O6", "space_group": "C2", "property": "point defect", "of": {"defect": "F on O's site", "site": ["O", "4c", 0.1565, 0.4112, 0.0219]}, "method": {"name": "HSE06 supercell at one k-point, with the atoms held where r²SCAN left them after a search in PBEsol, and corrected for its size", "program": "VASP 6.6.1, with our DFT code for the band gap and the permittivities, and pydefect 0.10.1 for the correction"}, "notes": ["Each charge's spin was chosen at a k-point that splits degenerate levels, and in PBEsol unless another came close there, so a higher one may be the true one. Only the nearest neighbours are listed, so longer bonds may be left out.", "The remaining notes are on the crystal's structure and ground state.", "The gap in r²SCAN is typically 20 to 30% too narrow, by our tests."], "caution": "Some of these results are doubtful; see the notes after them.", "structure": {"cell": {"a": 15.293, "b": 10.789, "c": 10.785, "beta": 134.85}, "sites": [["La", "2a", 0, 0, 0], ["La", "2a", 0, 0.4939, 0], ["La", "4c", 0.03, 0.7764, 0.2831], ["Y", "2b", 0, 0.0609, 0.5], ["Y", "2b", 0, 0.5543, 0.5], ["Y", "4c", 0.0344, 0.2758, 0.7812], ["Y", "4c", 0.2415, 0.2789, 0.7386], ["Y", "4c", 0.2485, 0.5261, 0.9667], ["Y", "4c", 0.2487, 0.0262, 0.5339], ["Y", "4c", 0.2497, 0.2742, 0.249], ["O", "4c", 0.1056, 0.4049, 0.7045], ["O", "4c", 0.114, 0.1517, 0.0087], ["O", "4c", 0.1152, 0.1755, 0.4747], ["O", "4c", 0.1156, 0.9096, 0.5266], ["O", "4c", 0.1232, 0.3699, 0.2684], ["O", "4c", 0.1227, 0.6482, 0.2189], ["O", "4c", 0.123, 0.6698, 0.7568], ["O", "4c", 0.1317, 0.8761, 0.993], ["O", "4c", 0.1519, 0.1361, 0.7811], ["O", "4c", 0.1534, 0.6302, 0.5256], ["O", "4c", 0.1565, 0.4112, 0.0219], ["O", "4c", 0.1591, 0.9171, 0.2917]], "relaxed_in": "r²SCAN", "starting_structure": "a guess, made by putting other elements into another crystal's structure, and relaxing or resizing it with learned potentials"}, "values": {"host_band_gap_eV": 5.19, "stable_charges": null, "transition_levels": [{"charges": "+1/0", "above_valence_band_eV": null, "below_conduction_band_eV": null}, {"charges": "0/-1", "above_valence_band_eV": null, "below_conduction_band_eV": null}]}, "ground_state": {"method": "r²SCAN", "program": "our DFT code", "energy_above_hull_meV_per_atom": 22, "magnetic_order": "none"}, "notes_on_the_results": {"notes": ["Charges from +1 to −1 were calculated, in a supercell of 80 atoms whose images lie 10.8 Å apart. There, at one mean-value k-point, away from Γ, VASP relaxed 13 defect structures with PBEsol, and then, with r²SCAN, the best at each charge that the defect held. A relaxation stops, often at its first step in the second functional, once it is predicted to gain under 4 meV more in the first or 8 meV in the second, and that gain is counted. One that runs out of steps may have up to 50 meV left. The size correction (after Kumagai and Oba) uses a static permittivity of 14.0 to 14.2 by axis. Of three sites it is on the one that is lowest at a charge of +1, by 0.03 and 0.03 eV in PBEsol. Its other charges were started only there, and on another site its levels may differ. Of the twelve sites that O has, only three were calculated.", "VASP then ran HSE06 on four of the defect's structures and on the perfect cell, with the atoms held. Those are the states that were stable in r²SCAN or might become so, and the hybrid hasn't tested any other charge. The valence-band top is the perfect cell's highest level, moved by r²SCAN's step from its k-point to the true top, and the gap of 5.2 eV is HSE06's by our DFT code.", "The study in r²SCAN has these doubts. At a charge of 0 the electron settles on La, whose empty 4f levels r²SCAN puts too low, so that charge's energy and levels aren't settled. At a charge of −1, but for the move of the conduction-band bottom to HSE06's, electrons are bound hardly more deeply than in the perfect crystal, if at all, and may lie on the host. So that charge isn't counted. Whether a charge more negative than 0 is stable isn't known, since that turns on an energy that this method can't give. The hybrid ran only on its structures, so a level beside a charge of 0 and −1 isn't settled here either.", "As the Fermi level rises through the gap, the defect's charge seems to go from +1 to 0, then −1. (+1/0) isn't settled, and came out 4.64 eV above the valence-band top and 0.55 eV below the conduction-band bottom. (0/−1) isn't settled, and came out 4.99 eV above the valence-band top and 0.20 eV below the conduction-band bottom.", "Counting from the valence-band top, the study from r²SCAN's energies, in the same gap, has (+1/0) at 4.43 eV; (0/−1) unsettled at 5.07 eV. That study's energy at a charge of 0 isn't plain r²SCAN's, whose self-interaction tends to spread a carrier. The trapped electron's energy is taken from its orbital, as calculated in the same structure without that carrier. Not all of that study's levels are settled.", "At a charge of +1, it has 3 Y at 2.34 to 2.50 Å, 1 La at 2.54 Å and 1 O at 2.82 Å, where O had 3 Y at 2.25 to 2.35 Å, 1 La at 2.40 Å and 1 O at 2.86 Å. At a charge of 0, with one unpaired electron and 80% of the atoms' spin on two La and two Y, it has 3 Y at 2.33 to 2.49 Å, 1 La at 2.67 Å and 1 O at 2.83 Å, where O had 3 Y at 2.25 to 2.35 Å, 1 La at 2.40 Å and 1 O at 2.86 Å. At a charge of −1, with two unpaired electrons and 66% of the atoms' spin on three La and two Y, it has 3 Y at 2.30 to 2.47 Å, 1 La at 2.74 Å and 1 O at 2.74 Å, where O had 3 Y at 2.25 to 2.35 Å, 1 La at 2.40 Å and 1 O at 2.86 Å.", "With self-interaction taken out, the study in r²SCAN traps an electron 0.76 eV from the conduction-band bottom, at a charge of 0. Methods can differ by half an eV or more on such a carrier, even on one structure.", "Much of the conduction-band bottom lies on La, whose 4f levels r²SCAN misplaces, so the defect's levels are less sure than usual.", "HSE06 often makes so wide a gap too narrow, by a few tenths of an eV or, in the widest, by over 2 eV, so levels may lie further from one edge or both than is given, and one just inside the true gap may be missed."], "on_the_method": {"known_error": "Twenty donors' levels were 0.13 eV from measured ones on average, but the eight deeper than 0.1 eV were 0.3 off and the worst 1.2."}}, "run_times": {"this_property": ["Our DFT code, r²SCAN single point (40 atoms, 24 k-points): 25 s on 16 vCPUs (Intel Xeon).", "Our DFT code, HSE06 single point with band energies (40 atoms, 2×2×2 k-mesh, bands at 1 k-point): 6.3 min on 16 vCPUs (Intel Xeon).", "Our DFT code, r²SCAN single point with band energies (40 atoms, 3×3×3 k-mesh, bands at 4 k-points): 33 s on 16 vCPUs (Intel Xeon).", "Our DFT code, r²SCAN DFPT Γ-point phonons, permittivity and Born charges with their ground state (40 atoms, 24 k-points, further k-points of its own for the field's response): 4.6 min on 16 vCPUs (AMD EPYC).", "pydefect, finite-size charge corrections, 21 runs: 2 to 6 s each on 4 vCPUs, summing to 64 s.", "Its runs, timed or not, include those on the perfect crystal, and the semilocal search for the defect's structures."]}}